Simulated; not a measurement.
{"formula": "AgCd2AlTe4", "space_group": "I-42m", "property": "point defect", "of": {"defect": "Cd on Ag's site"}, "method": {"name": "r²SCAN+rVV10 supercell at one k-point, searched from several starting structures in PBEsol, corrected for its size, and set against HSE06's band edges", "program": "VASP 6.6.1, with our DFT code for the band edges and the permittivity, and pydefect 0.10.1 for the correction", "known_error": "This sort of defect wasn't checked systematically, but donors' levels deeper than 0.1 eV were 0.4 eV from measured ones on average, and anion vacancies' 0.6 eV; formation energies were 0.5 eV off for Schottky and Frenkel pairs, nearly all in halides, and a like calculation of neutral oxygen vacancies was 0.8 eV off."}, "notes": ["Charges from +1 to −1 were calculated, in a supercell of 48 atoms whose images lie 11.9 Å apart. There, at one mean-value k-point, away from Γ, VASP relaxed nine defect structures with PBEsol, and then, with r²SCAN+rVV10, the best at each charge that the defect held. A relaxation stops, often at its first step in the second functional, once it is predicted to gain under 4 meV more in the first or 8 meV in the second, and that gain is counted. One that runs out of steps may have up to 50 meV left. The size correction (after Kumagai and Oba) uses a static permittivity of 9.9 to 10.2 by axis.", "Only the nearest neighbours are listed, so longer bonds may be left out.", "The remaining notes are on the crystal's structure and ground state.", "r²SCAN+rVV10 puts Cu's and Ag's filled d levels too high, so such a compound's gap is typically 0.6 to 1.1 eV too narrow, and can close.", "With spin–orbit coupling a gap in r²SCAN+rVV10 is usually too narrow, so it needn't be nearer the real one than the gap without."], "structure": {"cell": {"a": 6.43, "c": 12.526}, "sites": [["Ag", "2a", 0, 0, 0], ["Cd", "4d", 0, 0.5, 0.25], ["Al", "2b", 0, 0, 0.5], ["Te", "8i", 0.2391, 0.2391, 0.3825]], "relaxed_in": "r²SCAN+rVV10", "starting_structure": "a calculated one, made by putting other elements into a structure from the Materials Project or the Crystallography Open Database and relaxing it with the learned potential PET-OMat"}, "values": {"host_band_gap_eV": 1.82, "stable_charges": [1, 0], "transition_levels": [{"charges": "+1/0", "above_valence_band_eV": 1.81, "below_conduction_band_eV": 0.02, "kind": "shallow donor"}], "formation_energy_with_fermi_level_at_valence_band_top_eV": {"+1": -0.59, "0": 1.22, "-1": 3.51}, "formation_energy_with_fermi_level_in_mid_gap_eV": 0.32, "growth_for_these_energies": {"favours_the_defect": "most", "chemical_potentials_from_elements_at_0_K_eV": {"Cd": -0.7, "Ag": 0.0}, "in_equilibrium_with": ["elemental Ag", "solid CdTe from the Materials Project", "solid CdAl₂Te₄ from the Materials Project"]}, "opposite_growth": {"chemical_potentials_from_elements_at_0_K_eV": {"Cd": -1.03, "Ag": -0.12}, "in_equilibrium_with": ["elemental Te", "solid AgAlTe₂ from the Materials Project", "solid Ag₂Te from the Materials Project"], "adds_to_formation_energy_eV": 0.22}}, "ground_state": {"method": "r²SCAN+rVV10", "program": "our DFT code", "energy_above_hull_meV_per_atom": 1, "magnetic_order": "none"}, "notes_on_the_results": {"notes": ["Aligned by the mean electrostatic potential, HSE06's valence-band top lies 0.27 eV below r²SCAN+rVV10's, and its conduction-band bottom 0.15 eV above r²SCAN+rVV10's, whose gap is 1.40 eV with the supercell's settings. These values leave out spin–orbit coupling, which narrows the ground state's gap by 0.20 eV. Unless it is said below, a deep level stays put while those edges move, so its depth changes by that edge's shift.", "The level (+1/0) is shallow: no deeper state of its electron was found by a search that began in PBEsol, and a hydrogen-like model with a calculated band mass of 0.13 free-electron masses binds it by roughly 0.018 eV. No negative state was found to be stable in the gap (though the crossing (+1/−1) lies only 0.23 eV inside the conduction band).", "At a charge of +1, it has 4 Te at 2.85 Å, where Ag had 4 Te at 2.79 Å.", "At a charge of −1 it or the atoms near it can rearrange, but the best such structure that was found misses being stable by 0.47 eV where it comes nearest: it has 1 Cd at 2.65 Å and 3 Te at 2.94 Å, where Ag had 4 Te at 2.79 Å (of which 1 Te is now 4.06 Å away), and lies 0.4 Å off the site, and one Cd atom has moved 1.5 Å towards the defect's site.", "At a charge of −1 the extra electrons spread widely from each of the search's usual starting structures that settled in PBEsol, whose conduction band lies too low. So four distorted starting structures were relaxed again at a k-point where that band lies 0.44 eV higher. The lowest structure that kept those electrons localised was relaxed in r²SCAN+rVV10 at the usual k-point, and kept them there too.", "With the Fermi level less than 0.59 eV above the valence-band top its energy is below zero, so it would form until it had pushed the Fermi level back."]}, "run_times": {"this_property": ["Our DFT code, r²SCAN single point, 2 runs (8 atoms): 5 s (32 k-points) and 8 s (147 k-points) on 4 vCPUs.", "Our DFT code, r²SCAN single point with band energies, 3 runs (8 atoms): from 6 s (32 k-points, bands at 3 k-points) to 9 s (75 k-points, bands at 4 k-points) on 4 vCPUs, summing to 24 s.", "Our DFT code, HSE06 single point with band energies (8 atoms, 75 k-points, bands at 1 k-point): 62 s on 16 vCPUs (AMD EPYC).", "Our DFT code, r²SCAN DFPT Γ-point phonons, permittivity and Born charges with their ground state (8 atoms, 5×5×5 k-mesh, further k-points of its own for the field's response): 63 s on 16 vCPUs (AMD EPYC).", "pydefect, finite-size charge corrections, 9 runs: 2 to 3 s each on 4 vCPUs, summing to 21 s.", "Its runs, timed or not, include those on the perfect crystal, and any on an element, but not those behind its hull of competing phases."]}}